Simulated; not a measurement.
{"material": "AuIn₂ with Cu on 3 of 7 Au sites and Zn on 7 of 14 In sites", "family": "alloyed compounds of solder joints and wire bonds", "design": {"compound": "AuIn2", "pad_additive": "Cu", "pad_percent": 40, "solder_additive": "Zn", "solder_percent": 50}, "formula": "Au4Cu3In7Zn7", "started_from": "a measured structure of the plain compound (Wyckoff, Crystal Structures, volume 1, 1963; Crystallography Open Database 9009001)", "space_group_of_that_start": "Fm-3m", "method": "r²SCAN, at 0 K, with the cell and atoms relaxed and without spin–orbit coupling", "check_against_measurements": {"summary": "For plain compounds the change of volume passed its check against diffraction, where differences between two missed by 1.6 percentage points (root mean square, 106 crystals), or 2.1 for those of Fe and Co (19). So did an additive's effect on it in alloys without Fe or Co, missing by 0.8 in 10 series. The heat was compared with calorimetry on 52 crystals, and on 11 additions, whose effects it missed by 3.7 kJ for each mole of atoms, against a bar of 2.5, and the energy above rivals is unchecked.", "properties": {"change of volume": {"bar": "missed, with an error in an additive's effect of 1.01 percentage points in alloys with Fe or Co, the only ones that missed, against a bar of 1 and 1.7 for predicting no change", "least_change_taken_as_resolved": "2.2 percentage points"}, "heat of reaction": {"bar": "missed, with an error in a change of 11 kJ for each mole of atoms, against a bar of 8 and 27 for predicting no change", "least_change_taken_as_resolved": "11.1 kJ/mol of atoms"}}}, "warnings": "The compound is in the lowest of the ordered structures that were tried, which isn't always the one that is known, and it may form only when hot or under pressure. Most measured compounds of Cu, Ni, Fe and Co give out more heat than is calculated, so a positive heat needn't mean that one doesn't form. The rivals are the elements and a list of binary compounds, calculated in the same way, with no solid solutions or ternary compounds. Phonons aren't tested.", "volume_change_on_forming_from_the_solid_elements_percent": 5.52, "heat_of_formation_kJ_per_mole_of_atoms": -11.68, "energy_above_its_rivals_kJ_per_mole_of_atoms": 9.48, "rivals_lowest_mixture_by_shares_of_the_atoms": {"Zn": 0.033, "AuIn2": 0.5, "AuZn3": 0.095, "Cu5Zn8": 0.371}, "largest_move_of_an_atom_on_relaxing_angstrom": 0.25, "largest_strain_of_the_cells_shape_percent": 1.6, "passes_the_test_of_stability": false, "test_of_stability": "On relaxing, no atom moves by over 0.6 Å and the cell's shape strains by at most 12%. The crystal also lies at most 5 kJ for each mole of atoms above its rivals, or, if the compound without additives already lies above its own rivals, at most 5 kJ more than that.", "volume_cubic_angstrom_per_atom": 19.567, "density_g_per_cm3": 9.052, "structure_before_relaxing": {"cell_angstrom": [[7.5785, 0.0, 0.0], [-1.2631, 7.4725, 0.0], [-1.2631, -1.4945, 7.3215]], "symbols": ["Au", "In", "In", "Cu", "In", "In", "Au", "Zn", "Zn", "Cu", "In", "Zn", "Au", "In", "Zn", "Cu", "In", "Zn", "Au", "Zn", "Zn"], "fractional_positions": [[0.0, 0.0, 0.0], [0.10714, 0.96429, 0.67857], [0.32143, 0.89286, 0.03571], [0.42857, 0.85714, 0.71429], [0.53571, 0.82143, 0.39286], [0.75, 0.75, 0.75], [0.14286, 0.28571, 0.57143], [0.25, 0.25, 0.25], [0.46429, 0.17857, 0.60714], [0.28571, 0.57143, 0.14286], [0.39286, 0.53571, 0.82143], [0.60714, 0.46429, 0.17857], [0.71429, 0.42857, 0.85714], [0.82143, 0.39286, 0.53571], [0.03571, 0.32143, 0.89286], [0.85714, 0.71429, 0.42857], [0.96429, 0.67857, 0.10714], [0.17857, 0.60714, 0.46429], [0.57143, 0.14286, 0.28571], [0.67857, 0.10714, 0.96429], [0.89286, 0.03571, 0.32143]]}, "structure_after_relaxing": {"cell_angstrom": [[7.5157, 0.0516, 0.0994], [-1.2035, 7.4767, 0.0013], [-1.1686, -1.4888, 7.2854]], "symbols": ["Au", "In", "In", "Cu", "In", "In", "Au", "Zn", "Zn", "Cu", "In", "Zn", "Au", "In", "Zn", "Cu", "In", "Zn", "Au", "Zn", "Zn"], "fractional_positions": [[-0.012, 0.02551, 0.01489], [0.10744, 0.95583, 0.66228], [0.31805, 0.89599, 0.03251], [0.42229, 0.8515, 0.70979], [0.52955, 0.81146, 0.39008], [0.74571, 0.75618, 0.75573], [0.15832, 0.28045, 0.54787], [0.25376, 0.27186, 0.22943], [0.47607, 0.16223, 0.62023], [0.28745, 0.57029, 0.14358], [0.38841, 0.52944, 0.82167], [0.6, 0.47331, 0.18825], [0.72172, 0.40836, 0.86724], [0.83224, 0.39968, 0.52858], [0.05573, 0.33234, 0.90535], [0.8546, 0.71543, 0.43053], [0.96737, 0.67468, 0.12408], [0.18559, 0.61004, 0.45812], [0.56857, 0.15387, 0.28666], [0.65377, 0.0943, 0.95215], [0.88541, 0.02727, 0.33097]]}, "additives_sites": "One ordered arrangement, the lowest that the learned potential PET-MAD found on relaxing candidates. It also gave the starting volume.", "run_times": ["search of arrangements with the learned potential PET-MAD (21 atoms): 118 s on 16 vCPUs (Intel Xeon).", "r²SCAN relaxation of the cell (21 atoms): 642 s on 16 vCPUs (AMD EPYC).", "r²SCAN relaxation of the cell (21 atoms): 772 s on 60 vCPUs (AMD EPYC).", "r²SCAN bands in the DFT code (21 atoms): 62 s on 60 vCPUs (AMD EPYC)."]}